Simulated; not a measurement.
{"formula": "FrNiAsO4", "space_group": "R-3", "property": "band gap", "method": {"name": "HSE06, without phonons or spin–orbit coupling, but for the values that name the coupling", "program": "dft", "known_error": "In our tests on 44 magnetic insulators of 3d metals, HSE06 missed the measured gap, mostly an edge of absorption, by 0.7 eV on average, and was usually too wide."}, "notes": ["Whether the gap is direct is judged in the zone of the magnetic cell, which is twice as large as the crystal's primitive cell and folds its bands.", "Excitations within a partly filled d shell can absorb light far below this gap.", "That is with the moments along c, and is only an estimate, since a magnet's band edges may be other states in the two methods.", "The remaining notes are on the crystal's structure and ground state.", "Nearly all the compounds of Fr from which the hull is built are copies of like elements' compounds, so a missing competing phase is likelier than usual.", "r²SCAN+U can choose the wrong magnetic order, or give one to a crystal that really has none."], "values": {"band_gap_eV": 4.44, "gap_type": "direct", "least_direct_gap_eV": 4.44, "band_gap_with_spin_orbit_eV": 4.44, "sizes_of_the_largest_moments_within_atomic_spheres_μB": {"Ni": 1.73}}, "structure": {"cell": {"a": 5.067, "c": 32.423}, "sites": [["Fr", "6c", 0, 0, 0.2116], ["Ni", "6c", 0, 0, 0.3343], ["As", "6c", 0, 0, 0.0524], ["O", "6c", 0, 0, 0.1041], ["O", "18f", 0.0042, 0.3246, 0.9637]], "relaxed_in": "r²SCAN+U (U = 2.4 eV on Ni)", "starting_structure": "a guess, made by putting other elements into another crystal's structure, with its cell estimated from like compounds, by learned potentials and a fit to DFT's volumes"}, "ground_state": {"method": "r²SCAN+U", "program": "dft", "energy_above_hull_meV_per_atom": 0, "band_gap_eV": 3.47, "band_gap_with_spin_orbit_eV": 3.47, "magnetic_order": "antiferromagnetic"}, "notes_on_the_results": {"notes": ["Spin–orbit coupling doesn't change the gap in r²SCAN+U on this structure, and so is taken not to change HSE06's."]}, "run_times": {"this_property": ["HSE06 single point with band energies (28 atoms, 12 k-points, bands at 1 k-point, spin-polarised): 61 s on 32 vCPUs (Intel Xeon)."]}}